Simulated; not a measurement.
{"formula": "CdZnSe2", "space_group": "Pmn2_1", "property": "point defect", "of": {"defect": "Li on Zn's site"}, "method": {"name": "HSE06 supercell at one k-point, with the atoms held where r²SCAN+rVV10 left them after a search in PBEsol, and corrected for its size", "program": "VASP 6.6.1, with our DFT code for the band gap and the permittivities, and pydefect 0.10.1 for the correction", "known_error": "Only two deep acceptors' levels were checked, which were 0.06 and 0.13 eV deeper than measured."}, "notes": ["Charges from +1 to −1 were calculated, in a supercell of 48 atoms whose images lie 9.9 Å apart. There, at one mean-value k-point, away from Γ, VASP relaxed ten defect structures with PBEsol, and then, with r²SCAN+rVV10, the best at each charge that the defect held. A relaxation stops, often at its first step in the second functional, once it is predicted to gain under 4 meV more in the first or 8 meV in the second, and that gain is counted. One that runs out of steps may have up to 50 meV left. The size correction (after Kumagai and Oba) uses a static permittivity of 9.4 to 9.8 by axis.", "Only the nearest neighbours are listed, so longer bonds may be left out.", "A shallow level's depth isn't the hybrid's own, since the model takes its mass and permittivity from the study in r²SCAN.", "The remaining notes are on the crystal's structure and ground state.", "The gap in r²SCAN+rVV10 is typically 20 to 30% too narrow, by our tests."], "caution": "Some of these results are doubtful; see the notes after them.", "structure": {"cell": {"a": 4.119, "b": 7.26, "c": 6.751}, "sites": [["Cd", "2a", 0, 0.0935, 0], ["Zn", "2a", 0, 0.4228, 0.4973], ["Se", "2a", 0, 0.1042, 0.6106], ["Se", "2a", 0, 0.4351, 0.1325]], "relaxed_in": "r²SCAN+rVV10", "starting_structure": "a calculated one from the Alexandria database"}, "values": {"host_band_gap_eV": 1.85, "stable_charges": [0, -1], "transition_levels": [{"charges": "0/-1", "above_valence_band_eV": 0.07, "below_conduction_band_eV": 1.78, "kind": "shallow acceptor"}]}, "ground_state": {"method": "r²SCAN+rVV10", "program": "our DFT code", "energy_above_hull_meV_per_atom": 17, "magnetic_order": "none"}, "notes_on_the_results": {"notes": ["VASP then ran HSE06 on two of the defect's structures and on the perfect cell, with the atoms held. Those are the states that were stable in r²SCAN or might become so, and the hybrid hasn't tested any other charge. The valence-band top is the perfect cell's highest level, moved by r²SCAN's step from its k-point to the true top, and the gap of 1.8 eV is HSE06's by our DFT code.", "As the Fermi level rises through the gap, the defect's charge goes from 0 to −1. (0/−1) is shallow: no deeper state of its hole was found, and a hydrogen-like model with a calculated band mass of 0.46 free-electron masses binds it by roughly 0.068 eV. No positive state was found to be stable in the gap.", "Counting from the valence-band top, the study from r²SCAN+rVV10's energies, in the same gap, has (0/−1) shallow, about 0.068 eV from the valence-band top by a hydrogen-like model.", "At a charge of −1, it has 4 Se at 2.48 to 2.52 Å, where Zn had 4 Se at 2.44 to 2.48 Å.", "In HSE06 some of the charge is in a band at a charge of 0, so that state is left out.", "These further numbers aren't settled. A state at a charge of 0 isn't counted, since some of the charge is in a band. If it is counted, then by HSE06's own states, at 0 and −1, (0/−1) lies 0.09 eV above the valence-band top. The energy of so spread a hole depends on the cell. At its one k-point, the perfect crystal's highest filled level lies 0.22 eV below the valence-band top, and the hole gains up to 0.11 eV by exchange with itself.", "The remaining notes are on the crystal's structure and ground state.", "Another structure of this formula, one built by analogy in space group I-42d, lies 13 meV per atom below the crystal."]}, "run_times": {"this_property": ["Our DFT code, r²SCAN single point, 2 runs (8 atoms): 6 s (54 k-points) and 13 s (180 k-points) on 4 vCPUs (AMD EPYC).", "Our DFT code, r²SCAN single point with band energies, 3 runs (8 atoms): from 7 s (54 k-points, bands at 4 k-points) to 16 s (108 k-points, bands at 4 k-points) on 4 vCPUs (AMD EPYC), summing to 36 s.", "Our DFT code, HSE06 single point (8 atoms, 108 k-points): 83 s on 16 vCPUs (AMD EPYC).", "Our DFT code, r²SCAN DFPT Γ-point phonons, permittivity and Born charges with their ground state (8 atoms, 128 k-points, further k-points of its own for the field's response): 2.5 min on 16 vCPUs (AMD EPYC).", "pydefect, finite-size charge corrections, 10 runs: 2 s each on 4 vCPUs (AMD EPYC), summing to 20 s.", "Its runs, timed or not, include those on the perfect crystal, and the semilocal search for the defect's structures."]}}